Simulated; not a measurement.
{"formula": "Mn(SCN)2", "space_group": "C2/m", "property": "effective masses", "method": {"name": "r²SCAN+rVV10 without spin–orbit coupling or phonons, as the bare bands' conductivity masses, averaged over each edge's carriers at 300 K", "program": "The DFT code and BoltzTraP2 26.3.1", "known_error": "We have no test on magnets or on bands as narrow as its holes', whose masses depend strongly on the functional, and whose real carriers often hop as small polarons."}, "notes": ["The layers lie in the ab plane.", "A carrier's mass is the harmonic mean over directions.", "The distance to the next band is the least at one k-point, among the states within 0.1 eV of the edge.", "The moments are held in their order, which a real crystal may have lost at 300 K. Another order, even of nearly the same energy, can halve or double a heavy mass.", "The remaining notes are on the crystal's structure and ground state.", "Without a U, the gap in r²SCAN+rVV10 of a compound with moments on an open d shell can be several times too narrow.", "r²SCAN+rVV10 can choose the wrong magnetic order, or give one to a crystal that really has none."], "caution": "Some of these results are doubtful; see the notes after them.", "structure": {"cell": {"a": 10.653, "b": 3.846, "c": 6.11, "beta": 103.22}, "sites": [["Mn", "2a", 0, 0, 0], ["C", "4i", 0.2424, 0, 0.7802], ["N", "4i", 0.1419, 0, 0.8273], ["S", "4i", 0.3829, 0, 0.7162]], "relaxed_in": "r²SCAN+rVV10", "starting_structure": "a calculated one from the Open Quantum Materials Database"}, "values": {"electron_mass_mₑ": 1.9, "electron_masses_by_direction_mₑ": {"at 12° from a": 1.2, "along b": 1.9, "at 12° from the normal to the ab plane": 4.8}, "electron_mass_within_layers_mₑ": 1.5, "electron_density_of_states_mass_mₑ": 1.9, "effective_density_of_conduction_states_at_300_K_per_cm3": 6.8e+19, "distance_to_the_next_conduction_band_of_its_spin_eV": 0.18, "hole_mass_mₑ": 5.8, "hole_masses_by_direction_mₑ": {"along b": 3.5, "at 4° from a": 4.7, "at 4° from the normal to the ab plane": 40}, "hole_mass_within_layers_mₑ": 4.1, "hole_density_of_states_mass_mₑ": 12, "effective_density_of_valence_states_at_300_K_per_cm3": 1e+21, "distance_to_the_next_valence_band_of_its_spin_eV": 0.2}, "ground_state": {"method": "r²SCAN+rVV10", "program": "dft", "energy_above_hull_meV_per_atom": 268, "magnetic_order": "antiferromagnetic"}, "notes_on_the_results": {"notes": ["The gap of these bands, 2.19 eV, is well under HSE06's, 3.70, but HSE06 can overstate the gaps of such compounds, so either may be the nearer.", "The magnetic cell is twice as large as the crystal's primitive cell. That folds the bands, so the next band can be the same one, brought from another wavevector."]}, "run_times": {"this_property": ["r²SCAN+rVV10 single point with band energies, 5 runs (14 atoms, 150 k-points, spin-polarised): from 11 s (bands at 64 k-points) to 22 s (bands at 186 k-points) on 16 vCPUs (AMD EPYC), summing to 88 s.", "BoltzTraP2, band interpolation and Boltzmann transport (14 atoms, 8 bands, 503 irreducible k-points): 7 s on 4 vCPUs (AMD EPYC).", "Together these used 24 vCPU-minutes."]}}